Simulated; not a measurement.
{"material": "Pt(001) on Si₃N₄(10−10) (α-silicon nitride structure)", "family": "metal films on covalent crystals", "design": {"metal": "Pt(001)", "substrate": "alpha-Si3N4(10-10)"}, "interface": "Pt(001) on Si₃N₄(10−10) (α-silicon nitride structure)", "metal_structure": "fcc", "model": "A clean film on a clean face, at 0 K. It is strained to a common cell with at least six of its atoms to a layer, and never to a smaller one or a multiple of that, even where the two lattices match, so it usually meets the face at many different sites. The work of adhesion is the work to part them, or twice the metal's surface energy if that is less. The contact angle follows from it by the Young–Dupré equation.", "method": "r²SCAN+rVV10 with PAW, in the DFT code. The learned potential PET-MAD searched for the face's reconstruction and the film's placing, and DFT relaxed the lowest that it found, with the ceramic's lower half held and the film's outer layers rigid. There is no dipole correction. The search had left different reconstructions on the slab's top and its underside, and the film was laid on each. The first is the top's, and the second is the underside's, copied to the top. The work is counted from the more stable interface, which is the first, to the lower of the two bare slabs and of the two free films. The structures, the distances and the work before the sides relax are that interface's. The ceramic's surface energy is that of a slab with the lower of those two reconstructions on both sides, by r²SCAN+rVV10, with its own PAW datasets and a smooth cutoff centred on 510 eV. The metal's surface energy is for the film's own strain, by r²SCAN+rVV10, with its own PAW datasets and a smooth cutoff centred on 570 eV. The crystal was strained in the plane as the film is, and its planes' spacing was relaxed. A slab of eight such planes, with one cell in the plane and so no room to reconstruct, was relaxed, and counted from that crystal. With no strain that method gives 2.49 J/m², against 2.50 at 450 eV in the DFT code. Each material's crystal and the ceramic's surface energy were calculated once beforehand, and aren't among this design's timed runs. The crystals are from the DFT code.", "check_against_measurements": {"summary": "This method failed its check. The work of adhesion was compared with published wetting, mostly read at second hand. Nearly all is of liquid drops, whose works were divided by 0.78, the median ratio of the liquids' measured tensions to the calculated surface energies. On 27 pairs, changes were 0.65 J/m² off, where 0.45 was allowed and predicting none gives 0.61, and the values were 0.7 J/m² too high on average, perhaps because the measured faces were oxidised. Changes of metal on one crystal were 0.44 off, against 0.70, and changes of crystal 0.92, against 0.36. The angle was not scored, and the height and the barrier are unchecked. Only six of the listed crystals were compared, and no film of Sb, Bi or a compound.", "properties": {}}, "caution": "Some of these results are doubtful; see the notes after them.", "work_of_adhesion_J_per_m2": 2.25, "work_to_part_J_per_m2": 2.25, "work_to_part_before_sides_relax_J_per_m2": 3.91, "work_to_part_by_PET_MAD_J_per_m2": null, "given_back_as_sides_relax_J_per_m2": null, "contact_angle_degrees": 93, "metal_surface_energy_J_per_m2": 2.39, "ceramic_surface_energy_mean_of_both_faces_J_per_m2": 2.9, "first_layer_above_highest_ceramic_atom_angstrom": 1.75, "first_layer_to_nearest_ceramic_atom": {"Pt–Si": {"least_angstrom": 2.27, "mean_angstrom": 2.71, "film_atoms": 12, "film_atoms_near_the_least": 6, "near_means_within_angstrom": 0.35}, "Pt–N": {"least_angstrom": 2.06, "mean_angstrom": 2.62, "film_atoms": 12, "film_atoms_near_the_least": 6, "near_means_within_angstrom": 0.35}}, "in_the_top_angstrom_of_a_cell_of_the_bare_face": "5 N and 3 Si, for the reconstruction under the film", "area_angstrom2": 86.9, "film_principal_strains": [-0.0139, -0.0466], "angle_as_laid_between_film_shortest_in_plane_bond_and_face_shortest_repeat_degrees": 46.0, "k_mesh": [3, 2, 1], "electron_barrier_with_HSE06_edges_eV": 4.52, "ceramic_HSE06_gap_on_its_mesh_eV": 6.14, "barrier_range_over_the_middle_atoms_eV": 0.6, "barrier_definition": "The bulk's HSE06 conduction edge, lined up on the electrostatic potential at the slab's middle atoms, less the slab's r²SCAN+rVV10 Fermi level. The range is the span of those atoms' line-ups. That span is between single sites of a thin, relaxed slab, and isn't the mean's error. In 173 test designs the innermost atoms alone moved the mean by at most about 0.25 eV.", "crystals": ["Si₃N₄ is indexed in P31c, with a = 7.742 Å, c = 5.614 Å, as DFT relaxed it. It started from the Materials Project's entry mp-2245, which PET-MAD relaxed first."], "structure_relaxed_by_PET_MAD": {"cell_angstrom": [[-7.742, 0.0, 0.0], [0.0, -11.228, 0.0], [0.0, 0.0, 31.095]], "elements": ["Si", "Si", "Si", "Si", "N", "N", "N", "N", "N", "N", "N", "N", "N", "N", "Si", "Si", "Si", "Si", "Si", "Si", "Si", "Si", "N", "N", "N", "N", "N", "N", "N", "N", "N", "N", "N", "N", "Si", "Si", "Si", "Si", "Si", "Si", "Si", "Si", "N", "N", "N", "N", "N", "N", "N", "N", "N", "N", "Si", "Si", "Si", "Si", "Si", "Si", "Si", "Si", "N", "N", "N", "N", "N", "N", "N", "N", "N", "N", "Si", "Si", "Si", "Si", "Si", "Si", "Si", "Si", "N", "N", "N", "N", "N", "N", "N", "N", "N", "N", "N", "N", "Si", "Si", "Si", "Si", "Si", "Si", "Si", "Si", "N", "N", "N", "N", "N", "N", "N", "N", "N", "N", "Si", "Si", "Si", "Si", "Pt", "Pt", "Pt", "Pt", "Pt", "Pt", "Pt", "Pt", "Pt", "Pt", "Pt", "Pt", "Pt", "Pt", "Pt", "Pt", "Pt", "Pt", "Pt", "Pt", "Pt", "Pt", "Pt", "Pt", "Pt", "Pt", "Pt", "Pt", "Pt", "Pt", "Pt", "Pt", "Pt", "Pt", "Pt", "Pt", "Pt", "Pt", "Pt", "Pt", "Pt", "Pt", "Pt", "Pt", "Pt", "Pt", "Pt", "Pt"], "positions_angstrom": [[-2.397, -2.974, 6.534], [-2.397, -8.589, 6.534], [-4.316, -1.124, 6.71], [-4.316, -6.738, 6.71], [-6.486, -2.94, 5.5], [-6.486, -8.555, 5.5], [-5.366, -11.15, 5.989], [-5.366, -5.536, 5.989], [-3.924, -2.646, 5.928], [-3.924, -8.261, 5.928], [-1.309, -4.205, 6.053], [-1.309, -9.82, 6.053], [-1.311, -1.675, 6.152], [-1.311, -7.289, 6.152], [-0.106, -2.92, 6.346], [-0.106, -8.535, 6.346], [-1.415, -0.114, 6.854], [-1.415, -5.728, 6.854], [-6.213, -11.206, 7.577], [-6.213, -5.592, 7.577], [-5.227, -9.408, 6.013], [-5.227, -3.794, 6.013], [-3.04, -0.17, 7.486], [-3.04, -5.784, 7.486], [-5.354, -1.355, 8.086], [-5.354, -6.969, 8.086], [-0.1, -0.031, 8.052], [-0.1, -5.645, 8.052], [-7.652, -2.879, 8.14], [-7.652, -8.493, 8.14], [-5.274, -4.123, 8.033], [-5.274, -9.738, 8.033], [-2.644, -3.182, 8.268], [-2.644, -8.797, 8.268], [-3.626, -4.553, 8.594], [-3.626, -10.168, 8.594], [-6.079, -2.738, 8.725], [-6.079, -8.352, 8.725], [-1.23, -2.937, 9.21], [-1.23, -8.552, 9.21], [-0.337, -0.091, 9.775], [-0.337, -5.706, 9.775], [-1.194, -4.313, 10.279], [-1.194, -9.927, 10.279], [-1.208, -1.525, 10.213], [-1.208, -7.139, 10.213], [-3.872, -4.813, 10.279], [-3.872, -10.427, 10.279], [-6.017, -2.971, 10.432], [-6.017, -8.585, 10.432], [-6.566, -0.189, 10.652], [-6.566, -5.803, 10.652], [-5.442, -4.514, 10.974], [-5.442, -10.128, 10.974], [-2.522, -4.514, 11.358], [-2.522, -10.128, 11.358], [-6.393, -1.707, 11.523], [-6.393, -7.321, 11.523], [-1.59, -1.728, 11.896], [-1.589, -7.35, 11.901], [-2.729, -2.996, 12.197], [-2.738, -8.616, 12.21], [-2.218, -0.199, 12.447], [-2.21, -5.818, 12.457], [-7.755, -2.037, 12.529], [-7.755, -7.669, 12.55], [-5.048, -4.302, 12.662], [-5.081, -9.908, 12.648], [-5.116, -1.505, 12.69], [-5.107, -7.108, 12.67], [-4.174, -2.874, 13.17], [-4.212, -8.489, 13.15], [-5.199, -0.068, 13.641], [-5.172, -5.694, 13.658], [-2.273, -0.058, 14.167], [-2.259, -5.676, 14.183], [-7.559, -1.7, 14.21], [-7.568, -7.329, 14.242], [-6.764, -0.143, 14.355], [-6.742, -5.796, 14.346], [-1.45, -1.468, 14.736], [-1.474, -7.111, 14.778], [-3.889, -0.022, 14.748], [-3.861, -5.678, 14.791], [-3.883, -2.831, 14.913], [-3.979, -8.451, 14.891], [-1.458, -4.257, 14.711], [-1.475, -9.861, 14.712], [-6.769, -2.994, 15.062], [-6.778, -8.577, 15.167], [-7.563, -4.531, 15.176], [-7.584, -10.118, 15.209], [-2.204, -2.841, 15.479], [-2.323, -8.494, 15.426], [-5.296, -2.838, 15.974], [-5.293, -8.447, 16.08], [-4.183, -0.112, 16.436], [-4.068, -5.614, 16.502], [-5.164, -4.318, 16.864], [-5.19, -9.99, 16.985], [-5.395, -1.301, 16.755], [-5.224, -6.894, 16.972], [0.011, -5.269, 16.731], [-0.068, -10.75, 16.789], [-1.705, -3.081, 17.095], [-2.242, -8.874, 17.091], [-2.788, -0.411, 17.326], [-2.717, -5.614, 17.535], [-1.311, -4.653, 17.637], [-1.595, -10.417, 17.499], [-6.286, -5.445, 17.602], [-6.427, -0.13, 17.575], [-5.179, -6.854, 19.234], [-9.034, -6.586, 19.627], [-7.238, -8.498, 19.624], [-5.103, -9.99, 19.184], [-10.721, -8.412, 18.964], [-9.094, -10.378, 19.743], [-7.136, -12.208, 19.578], [-5.21, -14.083, 19.541], [-11.125, -12.092, 19.289], [-9.225, -13.892, 19.142], [-7.263, -4.622, 19.554], [-11.091, -4.806, 19.427], [-5.189, -4.792, 21.505], [-9.118, -4.754, 21.627], [-7.116, -6.625, 21.58], [-5.209, -8.536, 21.488], [-11.074, -6.708, 21.484], [-9.117, -8.493, 21.648], [-7.113, -10.404, 21.632], [-5.144, -12.245, 21.493], [-11.062, -10.365, 21.572], [-9.126, -12.335, 21.571], [-7.131, -14.109, 21.607], [-11.02, -14.161, 21.459], [-5.22, -6.663, 23.632], [-9.091, -6.663, 23.632], [-7.155, -8.534, 23.632], [-5.22, -10.406, 23.632], [-11.026, -8.534, 23.632], [-9.091, -10.406, 23.632], [-7.155, -12.277, 23.632], [-5.22, -14.149, 23.632], [-11.026, -12.277, 23.632], [-9.091, -14.149, 23.632], [-7.155, -4.792, 23.632], [-11.026, -4.792, 23.632], [-5.22, -4.792, 25.595], [-9.091, -4.792, 25.595], [-7.155, -6.663, 25.595], [-5.22, -8.534, 25.595], [-11.026, -6.663, 25.595], [-9.091, -8.534, 25.595], [-7.155, -10.406, 25.595], [-5.22, -12.277, 25.595], [-11.026, -10.406, 25.595], [-9.091, -12.277, 25.595], [-7.155, -14.148, 25.595], [-11.026, -14.148, 25.595]]}, "structure_relaxed_by_DFT": {"cell_angstrom": [[-7.742, 0.0, 0.0], [0.0, -11.228, 0.0], [0.0, 0.0, 31.095]], "elements": ["Si", "Si", "Si", "Si", "N", "N", "N", "N", "N", "N", "N", "N", "N", "N", "Si", "Si", "Si", "Si", "Si", "Si", "Si", "Si", "N", "N", "N", "N", "N", "N", "N", "N", "N", "N", "N", "N", "Si", "Si", "Si", "Si", "Si", "Si", "Si", "Si", "N", "N", "N", "N", "N", "N", "N", "N", "N", "N", "Si", "Si", "Si", "Si", "Si", "Si", "Si", "Si", "N", "N", "N", "N", "N", "N", "N", "N", "N", "N", "Si", "Si", "Si", "Si", "Si", "Si", "Si", "Si", "N", "N", "N", "N", "N", "N", "N", "N", "N", "N", "N", "N", "Si", "Si", "Si", "Si", "Si", "Si", "Si", "Si", "N", "N", "N", "N", "N", "N", "N", "N", "N", "N", "Si", "Si", "Si", "Si", "Pt", "Pt", "Pt", "Pt", "Pt", "Pt", "Pt", "Pt", "Pt", "Pt", "Pt", "Pt", "Pt", "Pt", "Pt", "Pt", "Pt", "Pt", "Pt", "Pt", "Pt", "Pt", "Pt", "Pt", "Pt", "Pt", "Pt", "Pt", "Pt", "Pt", "Pt", "Pt", "Pt", "Pt", "Pt", "Pt", "Pt", "Pt", "Pt", "Pt", "Pt", "Pt", "Pt", "Pt", "Pt", "Pt", "Pt", "Pt"], "positions_angstrom": [[-2.397, -2.974, 6.534], [-2.397, -8.589, 6.534], [-4.316, -1.124, 6.71], [-4.316, -6.738, 6.71], [-6.486, -2.94, 5.5], [-6.486, -8.555, 5.5], [-5.366, -11.15, 5.989], [-5.366, -5.536, 5.989], [-3.924, -2.646, 5.928], [-3.924, -8.261, 5.928], [-1.309, -4.205, 6.053], [-1.309, -9.82, 6.053], [-1.311, -1.675, 6.152], [-1.311, -7.289, 6.152], [-0.106, -2.92, 6.346], [-0.106, -8.535, 6.346], [-1.415, -0.114, 6.854], [-1.415, -5.728, 6.854], [-6.213, -11.206, 7.577], [-6.213, -5.592, 7.577], [-5.227, -9.408, 6.013], [-5.227, -3.794, 6.013], [-3.04, -0.17, 7.486], [-3.04, -5.784, 7.486], [-5.354, -1.355, 8.086], [-5.354, -6.969, 8.086], [-0.1, -0.031, 8.052], [-0.1, -5.645, 8.052], [-7.652, -2.879, 8.14], [-7.652, -8.493, 8.14], [-5.274, -4.123, 8.033], [-5.274, -9.738, 8.033], [-2.644, -3.182, 8.268], [-2.644, -8.797, 8.268], [-3.626, -4.553, 8.594], [-3.626, -10.168, 8.594], [-6.079, -2.738, 8.725], [-6.079, -8.352, 8.725], [-1.23, -2.937, 9.21], [-1.23, -8.552, 9.21], [-0.337, -0.091, 9.775], [-0.337, -5.706, 9.775], [-1.194, -4.313, 10.279], [-1.194, -9.927, 10.279], [-1.208, -1.525, 10.213], [-1.208, -7.139, 10.213], [-3.872, -4.813, 10.279], [-3.872, -10.427, 10.279], [-6.017, -2.971, 10.432], [-6.017, -8.585, 10.432], [-6.566, -0.189, 10.652], [-6.566, -5.803, 10.652], [-5.442, -4.514, 10.974], [-5.442, -10.128, 10.974], [-2.522, -4.514, 11.358], [-2.522, -10.128, 11.358], [-6.393, -1.707, 11.523], [-6.393, -7.321, 11.523], [-1.591, -1.73, 11.892], [-1.59, -7.351, 11.898], [-2.728, -2.998, 12.2], [-2.736, -8.618, 12.214], [-2.223, -0.202, 12.449], [-2.214, -5.821, 12.457], [-7.756, -2.028, 12.531], [-7.755, -7.664, 12.552], [-5.05, -4.303, 12.662], [-5.083, -9.91, 12.65], [-5.117, -1.508, 12.694], [-5.105, -7.111, 12.669], [-4.174, -2.876, 13.166], [-4.211, -8.492, 13.144], [-5.201, -0.07, 13.638], [-5.175, -5.697, 13.648], [-2.274, -0.063, 14.166], [-2.26, -5.679, 14.178], [-7.562, -1.696, 14.208], [-7.569, -7.327, 14.239], [-6.762, -0.143, 14.359], [-6.741, -5.794, 14.342], [-1.451, -1.467, 14.744], [-1.474, -7.111, 14.779], [-3.891, -0.023, 14.748], [-3.865, -5.683, 14.782], [-3.886, -2.833, 14.915], [-3.981, -8.452, 14.893], [-1.466, -4.253, 14.704], [-1.482, -9.862, 14.711], [-6.773, -2.992, 15.062], [-6.781, -8.576, 15.174], [-7.572, -4.526, 15.151], [-7.59, -10.116, 15.196], [-2.204, -2.841, 15.483], [-2.32, -8.491, 15.422], [-5.301, -2.842, 15.968], [-5.294, -8.458, 16.075], [-4.181, -0.128, 16.43], [-4.077, -5.62, 16.484], [-5.173, -4.325, 16.852], [-5.193, -10.003, 16.991], [-5.395, -1.315, 16.767], [-5.228, -6.901, 16.982], [-0.002, -5.284, 16.692], [-0.072, -10.748, 16.776], [-1.69, -3.11, 17.103], [-2.255, -8.887, 17.09], [-2.789, -0.428, 17.322], [-2.728, -5.616, 17.514], [-1.303, -4.691, 17.638], [-1.599, -10.431, 17.486], [-6.313, -5.443, 17.573], [-6.437, -0.134, 17.557], [-5.211, -6.836, 19.212], [-9.024, -6.579, 19.581], [-7.236, -8.5, 19.598], [-5.102, -10.047, 19.191], [-10.735, -8.401, 18.948], [-9.094, -10.364, 19.737], [-7.148, -12.203, 19.561], [-5.235, -14.081, 19.537], [-11.086, -12.146, 19.265], [-9.166, -13.924, 19.134], [-7.232, -4.65, 19.552], [-11.112, -4.803, 19.383], [-5.174, -4.784, 21.483], [-9.129, -4.744, 21.578], [-7.109, -6.614, 21.55], [-5.201, -8.512, 21.454], [-11.068, -6.692, 21.416], [-9.124, -8.472, 21.602], [-7.103, -10.381, 21.59], [-5.158, -12.227, 21.478], [-11.075, -10.357, 21.522], [-9.124, -12.315, 21.538], [-7.157, -14.108, 21.566], [-11.005, -14.129, 21.398], [-5.213, -6.64, 23.569], [-9.084, -6.64, 23.569], [-7.148, -8.511, 23.569], [-5.213, -10.383, 23.569], [-11.02, -8.511, 23.569], [-9.084, -10.383, 23.569], [-7.148, -12.254, 23.569], [-5.213, -14.126, 23.569], [-11.02, -12.254, 23.569], [-9.084, -14.126, 23.569], [-7.148, -4.768, 23.569], [-11.02, -4.768, 23.569], [-5.213, -4.768, 25.532], [-9.084, -4.768, 25.532], [-7.148, -6.64, 25.532], [-5.213, -8.511, 25.532], [-11.02, -6.64, 25.532], [-9.084, -8.511, 25.532], [-7.148, -10.383, 25.532], [-5.213, -12.254, 25.532], [-11.02, -10.383, 25.532], [-9.084, -12.254, 25.532], [-7.148, -14.125, 25.532], [-11.02, -14.125, 25.532]]}, "notes_on_the_results": {"warnings": ["The film lies on a reconstruction that, when bare, is 0.28 J/m² above the other. The work to part assumes that the face has time to rebuild as it's bared, and would be 2.53 J/m² if it hadn't. A film that is laid cold may stay on the lower reconstruction, where it takes 1.44 J/m² to part.", "The face's reconstructions come from short searches, so the film or the bare face may prefer yet another.", "To fit the cell, the film's area is reduced by over 5%. The metal's surface energy is that strained film's. The comparison with measurements used unstrained ones, so it doesn't test this one.", "The work to part, the contact angle and any cap on the work of adhesion are the strained film's too. A thick film or a drop would shed the strain, and its values would need a less strained cell."], "why_null": "work_to_part_by_PET_MAD_J_per_m2 and given_back_as_sides_relax_J_per_m2 weren't calculated for the slabs that give the work to part."}, "run_times": ["search of a film's placings with PET-MAD (160 atoms): 115 s on 16 vCPUs (AMD EPYC).", "r²SCAN+rVV10 relaxation of a slab, 5 runs (48 to 160 atoms): 82 to 1,416 s each on 16 vCPUs (Intel Xeon).", "r²SCAN+rVV10 single point of a bare slab, 2 runs (112 atoms): 50 to 54 s each on 16 vCPUs (Intel Xeon).", "r²SCAN+rVV10 single point of a bare film in the DFT code, 2 runs (48 atoms): 69 to 79 s each on 16 vCPUs (Intel Xeon).", "r²SCAN+rVV10 single point of a joined cell, 2 runs (160 atoms): 154 to 156 s each on 16 vCPUs (Intel Xeon).", "r²SCAN+rVV10 single point of a crystal (28 atoms): 13 s on 16 vCPUs (Intel Xeon).", "HSE06 single point of a crystal (28 atoms): 31 s on 16 vCPUs (AMD EPYC).", "search of a film's placings with PET-MAD (160 atoms): 175 s on 16 vCPUs (Intel Xeon).", "r²SCAN+rVV10 relaxation of a joined cell (160 atoms): 864 s on 16 vCPUs (Intel Xeon).", "r²SCAN+rVV10 relaxation of a bare slab, 2 runs (112 atoms): 93 to 642 s each on 16 vCPUs (Intel Xeon).", "r²SCAN+rVV10 relaxation of a bare film in the DFT code, 2 runs (48 atoms): 270 to 564 s each on 16 vCPUs (Intel Xeon).", "r²SCAN+rVV10 relaxation of a metal's crystal and slab, 2 runs (8 atoms): 18 to 31 s each on 16 vCPUs (AMD EPYC, Intel Xeon)."]}